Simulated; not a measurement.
{"material": "amorphous Al₆₀Si₂₆K₁₄ oxide", "family": "silicate glasses and oxynitrides", "design": {"base": "Al", "second": "Si", "second_percent": 26, "third": "K", "third_percent": 14, "fourth": null, "fourth_percent": 0, "nitrogen": 0}, "nominal_atomic_percent": {"Al": 24.1, "K": 5.62, "O": 59.84, "Si": 10.44}, "method": "One cell of this glass, which learned potentials quenched from the melt and DFT then relaxed. One cell's values scatter about the glass's. Springs kept the hot anions from pairing. So fast a quench leaves more disorder than a real glass has, and the composition may really crystallise or unmix. VASP then calculated the cells in r²SCAN+rVV10 at one k-point, without spin. A cell counts as relaxed if no force is over 0.15 eV/Å. A learned potential proposes how the ions follow a strain or a field, and directions in which it slides are pinned. That can leave one cell's modulus a fifth too high. The moduli are Voigt's averages, an upper bound. Neighbours are counted within 1.32 times the cation's usual distance to its three nearest anions, and their means are over the cations. The mean bond length averages each kind of bond's median. The formation energy is from the elements' crystals and molecules, whose runs had their own cutoff and k-meshes, with no correction. The electrons' responses are plain r²SCAN's. The spectrum is of independent electrons on a finer mesh, with the empty bands raised by HSE06's shift. Tauc's line is fitted where α is 30,000 to 200,000 per cm, and no gap is given where it ends well below the cells' lowest transitions. The index is at 633 nm, from ε∞ in a finite field, with that spectrum's dispersion.", "check_against_measurements": {"summary": "Against measurements on dense films and bulk glasses of oxides and oxynitrides, this method's mean error, and its root-mean-square error in a change, were: density 1% low and 5% (45 cases); Young's modulus 18% low and 21% (29 cases); index 1% high and 3% (34 cases); dielectric constant κ 3% low and 37% (76 cases); Tauc gap 13% low and 23% (31 cases, and 1 with no value). Over amorphous materials of all sorts, they were 1% high and 2% for 50 bond lengths, and 1% high and 13% for 53 coordination numbers. No formation energy or thermal conductivity was compared.", "properties": {"density": {"bar": "met", "least_change_taken_as_resolved": "12%"}, "Young's modulus": {"bar": "missed, with an error in a change of 21% (23% among films), against a bar of 11% and 64% for predicting no change", "least_change_taken_as_resolved": "26%"}, "refractive index": {"bar": "missed, with an error in a change of 4.1% among films, against a bar of 3.5% and 19% for predicting no change", "least_change_taken_as_resolved": "7%"}, "dielectric constant κ": {"bar": "missed, with an error in a change of 37% (45% among films), against a bar of 15% and 90% for predicting no change", "least_change_taken_as_resolved": "57%"}, "Tauc gap": {"bar": "missed, with an error in a change of 23%, against a bar of 9% and 39% for predicting no change", "least_change_taken_as_resolved": "26%"}, "mean bond length": {"bar": "missed, with an error in a change of 2.7% among films, against a bar of 2% and 22% for predicting no change", "least_change_taken_as_resolved": "4%"}, "mean coordination number": {"bar": "missed, with an error in a change of 13% (15% among films), against a bar of 10% and 69% for predicting no change", "least_change_taken_as_resolved": "17%"}}}, "atoms_in_the_cell": {"Al": 24, "K": 6, "O": 59, "Si": 10}, "density_g_per_cm3": 2.609, "youngs_modulus_gpa": 85.636, "mean_coordination": 4.6, "mean_bond_length_angstrom": 1.989, "formation_energy_ev_per_atom": -3.024, "static_dielectric_constant": 5.81, "refractive_index": 1.56, "tauc_gap_ev": 5.597, "bulk_modulus_gpa": 63.552, "shear_modulus_gpa": 33.572, "electronic_dielectric_constant": 2.4, "hse06_gap_between_levels_at_gamma_ev": 4.95, "failures": [], "structure_from_the_learned_potential": {"cubic_cell_side_angstrom": 11.069, "positions_angstrom": {"Al": [[1.27, 0.367, 5.5], [6.967, 7.064, 7.574], [3.948, 5.743, 10.595], [3.85, 1.114, 1.382], [4.334, 10.472, 6.628], [3.813, 10.618, 3.732], [6.698, 7.768, 10.679], [0.797, 1.692, 1.156], [4.468, 2.866, 3.707], [2.708, 4.869, 8.045], [7.208, 4.674, 10.859], [4.557, 3.277, 10.296], [2.688, 3.944, 1.439], [1.681, 10.135, 2.374], [6.105, 1.941, 5.998], [8.287, 9.645, 8.776], [10.294, 0.913, 3.434], [9.234, 7.307, 10.694], [6.349, 1.241, 8.545], [10.403, 8.949, 1.943], [9.652, 2.305, 6.038], [4.67, 9.631, 0.765], [1.194, 3.355, 4.006], [8.943, 6.897, 2.824]], "K": [[0.945, 7.917, 4.798], [7.322, 9.175, 4.907], [7.57, 1.145, 0.492], [10.832, 3.515, 9.673], [1.244, 7.093, 0.144], [4.462, 6.856, 2.956]], "O": [[5.432, 4.247, 3.136], [10.889, 0.925, 10.863], [7.529, 5.389, 7.684], [3.343, 4.377, 9.609], [8.025, 1.758, 5.563], [10.342, 3.571, 5.082], [3.147, 5.565, 1.035], [10.565, 0.92, 5.218], [4.28, 9.624, 10.079], [9.275, 3.164, 7.51], [5.619, 8.172, 0.854], [7.552, 0.117, 8.987], [4.397, 2.683, 5.599], [4.076, 8.827, 7.528], [1.766, 2.152, 5.244], [1.08, 5.052, 4.578], [7.374, 3.874, 1.304], [10.067, 6.592, 9.336], [8.015, 8.467, 7.533], [5.887, 7.652, 9.062], [5.225, 0.178, 0.948], [10.914, 10.718, 2.431], [5.486, 4.828, 10.603], [0.49, 7.992, 7.779], [9.833, 7.091, 1.251], [5.326, 1.923, 9.69], [1.249, 10.08, 9.394], [2.133, 0.515, 1.268], [9.766, 6.081, 4.118], [7.966, 3.676, 9.656], [1.147, 5.492, 8.467], [3.968, 1.227, 3.149], [8.606, 1.199, 3.046], [6.132, 1.879, 4.164], [3.456, 7.17, 9.737], [8.142, 8.72, 10.302], [6.685, 2.798, 7.51], [7.931, 3.714, 3.78], [3.924, 2.781, 0.8], [2.572, 3.23, 7.457], [5.613, 0.565, 7.063], [3.675, 6.039, 7.211], [10.462, 5.906, 6.605], [2.03, 10.609, 4.122], [1.023, 8.535, 2.232], [1.257, 3.297, 0.693], [10.489, 9.325, 0.154], [0.301, 2.2, 2.86], [2.801, 3.563, 3.179], [5.822, 7.239, 6.267], [4.831, 10.188, 5.016], [3.401, 7.727, 5.109], [7.712, 6.336, 10.797], [10.073, 10.143, 8.784], [9.103, 8.63, 3.096], [0.769, 10.249, 6.67], [2.969, 0.602, 6.618], [3.55, 9.655, 2.234], [7.357, 6.119, 2.757]], "Si": [[0.452, 9.57, 8.041], [6.977, 4.552, 2.731], [10.965, 10.506, 10.266], [4.206, 7.288, 6.353], [7.72, 2.138, 3.981], [4.35, 8.36, 9.129], [7.886, 3.855, 8.043], [2.998, 2.237, 6.327], [11.024, 6.461, 8.036], [10.621, 5.194, 5.119]]}}, "structure_relaxed_by_dft": {"cubic_cell_side_angstrom": 11.027, "positions_angstrom": {"Al": [[1.264, 0.365, 5.464], [6.927, 7.046, 7.507], [3.958, 5.754, 10.588], [3.856, 1.092, 1.364], [4.315, 10.428, 6.611], [3.802, 10.557, 3.719], [6.665, 7.714, 10.611], [0.792, 1.672, 1.142], [4.428, 2.842, 3.685], [2.706, 4.86, 8.041], [7.228, 4.684, 10.824], [4.578, 3.292, 10.286], [2.677, 3.919, 1.443], [1.687, 10.075, 2.342], [6.062, 1.933, 5.963], [8.245, 9.629, 8.724], [10.244, 0.877, 3.389], [9.228, 7.392, 10.678], [6.337, 1.263, 8.503], [10.368, 8.876, 1.954], [9.611, 2.269, 5.994], [4.658, 9.579, 0.753], [1.154, 3.34, 3.998], [8.872, 6.892, 2.86]], "K": [[0.873, 7.91, 4.799], [7.377, 9.343, 4.955], [7.596, 1.139, 0.463], [10.841, 3.413, 9.563], [1.188, 6.912, 0.197], [4.431, 6.83, 2.981]], "O": [[5.393, 4.215, 3.108], [10.826, 0.879, 10.834], [7.508, 5.383, 7.62], [3.367, 4.38, 9.59], [7.985, 1.713, 5.531], [10.329, 3.533, 5.046], [3.15, 5.535, 1.058], [10.513, 0.891, 5.169], [4.296, 9.619, 10.017], [9.241, 3.144, 7.454], [5.55, 8.081, 0.812], [7.583, 0.174, 8.908], [4.368, 2.679, 5.573], [4.041, 8.794, 7.493], [1.737, 2.145, 5.238], [1.08, 5.044, 4.567], [7.379, 3.873, 1.309], [10.049, 6.664, 9.313], [7.972, 8.453, 7.485], [5.847, 7.595, 9.001], [5.243, 0.158, 0.955], [10.879, 10.652, 2.381], [5.499, 4.846, 10.599], [0.549, 7.953, 7.698], [9.76, 7.087, 1.297], [5.338, 1.939, 9.67], [1.26, 10.008, 9.386], [2.134, 0.502, 1.237], [9.706, 6.046, 4.12], [7.946, 3.672, 9.606], [1.14, 5.463, 8.472], [3.944, 1.202, 3.13], [8.562, 1.184, 3.011], [6.089, 1.858, 4.132], [3.413, 7.165, 9.727], [8.057, 8.742, 10.26], [6.652, 2.805, 7.457], [7.882, 3.703, 3.796], [3.921, 2.766, 0.811], [2.551, 3.221, 7.454], [5.586, 0.566, 7.046], [3.656, 6.025, 7.187], [10.415, 5.871, 6.605], [2.017, 10.562, 4.091], [1.037, 8.473, 2.206], [1.25, 3.277, 0.675], [10.407, 9.209, 0.135], [0.29, 2.174, 2.838], [2.765, 3.524, 3.175], [5.779, 7.231, 6.206], [4.828, 10.148, 5.002], [3.328, 7.735, 5.093], [7.738, 6.34, 10.742], [10.044, 10.064, 8.75], [9.091, 8.62, 3.154], [0.763, 10.25, 6.663], [2.955, 0.597, 6.6], [3.546, 9.61, 2.217], [7.292, 6.115, 2.776]], "Si": [[0.477, 9.52, 8.011], [6.939, 4.541, 2.731], [10.915, 10.417, 10.235], [4.163, 7.28, 6.317], [7.674, 2.118, 3.951], [4.322, 8.33, 9.092], [7.859, 3.851, 7.992], [2.975, 2.233, 6.315], [10.995, 6.45, 8.019], [10.579, 5.171, 5.114]]}}, "run_times": ["melt and quench on the learned potential PET-MAD-S 1.6 (with VASP's single points, to correct its pressure), 6 runs (99 to 103 atoms): 3,264 to 3,842 s each on 4 vCPUs (Intel Xeon).", "r²SCAN+rVV10 relaxation in VASP, 6 runs (99 to 103 atoms): 284 to 1,566 s each on 16 vCPUs (AMD EPYC, Intel Xeon).", "r²SCAN response to a field in VASP, 4 runs (99 to 103 atoms): 983 to 2,082 s each on 16 vCPUs (AMD EPYC, Intel Xeon).", "r²SCAN+rVV10 force constants in VASP, 4 runs (99 to 103 atoms): 461 to 581 s each on 16 vCPUs (AMD EPYC, Intel Xeon).", "r²SCAN+rVV10 elastic constants in VASP, 6 runs (99 to 103 atoms): 587 to 1,118 s each on 16 vCPUs (AMD EPYC, Intel Xeon).", "HSE06 levels in VASP, 4 runs (99 to 103 atoms): 104 to 189 s each on 16 vCPUs (AMD EPYC, Intel Xeon).", "r²SCAN optical spectrum in VASP, 4 runs (99 to 103 atoms): 318 to 580 s each on 16 vCPUs (AMD EPYC, Intel Xeon).", "r²SCAN response to a field in VASP (again, by damped steps, as the Born charges had missed their sum rule) (99 atoms): 1,761 s on 16 vCPUs (AMD EPYC)."]}